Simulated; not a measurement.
{"formula": "CaMgRh4", "space_group": "F-43m", "property": "Bader charges", "method": {"name": "r²SCAN, with Bader's analysis of the density", "program": "our DFT code", "known_error": "In our tests on over 100 crystals, our DFT code's and VASP's mean charges of an element differed by 0.01 e in the median, and by about 0.3 e at most, in perchlorates, where our DFT code's match a calculation with all the electrons."}, "notes": ["A Bader charge is not an oxidation state: in a salt it's usually smaller, and in an alloy it also counts how the atoms share the space.", "Our own script averages the atoms' charges, and gives any maximum of the density on a bond between two like atoms of a non-metal or metalloid to those atoms.", "Electrons between the atoms, as in an electride, count as an atom's unless the density has a maximum there."], "values": {"mean_charges_e": {"Ca": 1.34, "Mg": 1.6, "Rh": -0.74}, "mean_basin_volumes_Å3": {"Ca": 12.1, "Mg": 6.4, "Rh": 20.4}}, "structure": {"cell": {"a": 7.375}, "sites": [["Ca", "4a", 0, 0, 0], ["Mg", "4c", 0.25, 0.25, 0.25], ["Rh", "16e", 0.6247, 0.6247, 0.6247]], "relaxed_in": "r²SCAN", "starting_structure": "a calculated one from the Alexandria database"}, "ground_state": {"method": "r²SCAN", "program": "our DFT code", "energy_above_hull_meV_per_atom": 52, "magnetic_order": "none"}, "run_times": {"this_property": ["Our DFT code, r²SCAN single point with Bader charges (6 atoms, 1,024 k-points): 13 s on 4 vCPUs (AMD EPYC)."]}}